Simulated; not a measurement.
{"formula": "Cs3RbTe2O8", "space_group": "P-3m1", "property": "relaxed structure and formation energy", "method": {"name": "r²SCAN", "program": "dft", "known_error": "On oxides and halides in our tests, it missed measured formation enthalpies by 0.07 eV per atom and volumes by 1% on average. Its competing phases and elements may have used any of our builds. Put on one zero, their energies agreed within 0.13 meV per atom in nine of ten, but about one magnetic run in fifty ended in another state."}, "notes": ["A learned potential took the relaxation's first steps, and DFT finished it. No distortion of lower symmetry was looked for, except any that an order of spins or orbitals brings, so the crystal may be unstable against one.", "The values with spin–orbit coupling rest on a further run, with no atom moved. All the others leave it out.", "The hull is built from a list of measured and predicted phases of these elements, in the same method. Most of those were relaxed by a learned potential and then loosely by DFT, which in a few left the potential's cell as it was.", "A label such as Cs1 counts that element's sites, in the structure's order.", "The formation energy is relative to bcc Cs, bcc Rb, trigonal Te and O₂ molecules.", "Our list of phases has no other structure of this formula, so none was compared.", "The gap in r²SCAN is typically 20 to 30% too narrow, by our tests."], "values": {"formation_energy_eV_per_atom": -1.53, "energy_above_hull_meV_per_atom": 0, "cohesive_energy_eV_per_atom": 3.68, "band_gap_eV": 3.76, "gap_is_direct": true, "least_direct_gap_eV": 3.76, "density_g_per_cm3": 4.44, "volume_Å3_per_atom": 23.18, "magnetic_order": "none", "formation_energy_with_spin_orbit_eV_per_atom": -1.522, "band_gap_with_spin_orbit_eV": 3.75, "least_direct_gap_with_spin_orbit_eV": 3.75, "dimensions_of_bonding": 3, "is_polar": false, "nearest_neighbours_Å": {"Te–O": 1.81, "Rb–O": 2.79, "Cs–O": 2.83}, "neighbours": {"Cs1": "12 O (6 at 3.25 and 6 at 3.83 Å)", "Cs2": "10 O (1 at 2.83, 6 at 3.35 and 3 at 3.60 Å)", "Rb": "6 O at 2.79 Å [RbO₆ octahedron, angles 83 to 97°]", "Te": "4 O (1 at 1.81 and 3 at 1.83 Å) [TeO₄ tetrahedron]", "O1": "1 Te at 1.81 Å and 4 Cs (1 at 2.83 and 3 at 3.83 Å)", "O2": "1 Te at 1.83 Å, 1 Rb at 2.79 Å and 4 Cs (1 at 3.25, 2 at 3.35 and 1 at 3.60 Å)"}, "shortest_distances_of_other_pairs_Å": {"Cs–Te": 3.85}, "lowest_mixture_of_other_formulas": [{"formula": "Cs2TeO4", "space_group": "Pnma", "share_of_atoms": 0.75, "formation_energy_eV_per_atom": -1.53, "structure_is_from": "the Materials Project"}, {"formula": "Rb2TeO4", "space_group": "P4_122", "share_of_atoms": 0.25, "formation_energy_eV_per_atom": -1.517, "structure_is_by_analogy": true}], "energy_above_that_mixture_meV_per_atom": -3}, "structure": {"cell": {"a": 6.641, "c": 8.495}, "sites": [["Cs", "1a", 0, 0, 0], ["Cs", "2d", "1/3", "2/3", 0.3373], ["Rb", "1b", 0, 0, 0.5], ["Te", "2d", "1/3", "2/3", 0.791], ["O", "2d", "1/3", "2/3", 1.0044], ["O", "6i", 0.1858, 0.8142, 0.7114]], "relaxed_in": "r²SCAN", "before_relaxation": {"source": "a calculated one, made by putting other elements into a structure from the Materials Project or the Crystallography Open Database and relaxing it with the learned potential PET-OMat", "space_group": "P-3m1", "cell": {"a": 6.801, "c": 8.635}, "sites": [["Cs", "1a", 0, 0, 0], ["Cs", "2d", "1/3", "2/3", 0.3269], ["Rb", "1b", 0, 0, 0.5], ["Te", "2d", "1/3", "2/3", 0.7864], ["O", "2d", "1/3", "2/3", 0.9992], ["O", "6i", 0.1866, 0.8134, 0.7087]]}}, "notes_on_the_results": {"notes": ["The relaxed crystal is itself among the listed phases, one from Alexandria.", "No moments survive from a start with parallel spins.", "The band gap is direct, at Γ. The valence bands are as high at K, to within 0.01 eV."]}, "run_times": {"relaxation_and_ground_state": ["The learned potential PET-MAD, first guess at the structure, which DFT may not use (14 atoms): 12 s on 4 vCPUs (AMD EPYC).", "r²SCAN single point, 3 runs (14 atoms): from 12 s (36 k-points, spin-polarised) to 25 s (144 k-points) on 4 vCPUs (Intel Xeon), summing to 50 s.", "r²SCAN relaxation (14 atoms, 36 k-points, 5 steps): 18 s on 4 vCPUs (Intel Xeon).", "r²SCAN single point with band energies (14 atoms, 36 k-points, bands at 47 k-points): 7 s on 16 vCPUs (AMD EPYC).", "r²SCAN single point with band energies (14 atoms, 36 k-points, bands at 8 k-points): 17 s on 4 vCPUs (Intel Xeon).", "r²SCAN+SOC single point with band energies (14 atoms, 18 k-points, bands at 8 k-points): 6 s on 16 vCPUs (AMD EPYC).", "Together these used 9.9 vCPU-minutes."]}}